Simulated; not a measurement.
{"formula": "Li2PdCl5", "space_group": "Cmcm", "property": "optical response and colour of a metal", "method": {"name": "r²SCAN+rVV10", "program": "dft", "known_error": "In our tests on 21 metals, its reflectance near 633 nm missed the measured one by 4 percentage points in the median, but by 19 to 28 in copper, TiN and AuAl₂, and in an earlier test by 38 in VN."}, "notes": ["The spectrum is that of independent particles, without local fields or spin–orbit coupling. The free electrons' damping isn't calculated, but taken as 0.1 eV. The transitions between bands are smeared by 0.1 eV, and their lifetimes, which would smooth peaks and dips, are left out.", "A reflectance is a flat surface's at normal incidence, and the colour is that of its mirror reflection in daylight. They and ε are means over polarisations. The film is free-standing and has that mean ε, and the sunlight is AM1.5G. The sphere is far smaller than the wavelength, and a value for a range is a mean over photon energy.", "The lowest plasmon is taken as the first energy at which ε₁ rises through zero with an ε₂ under 2, or under 5 if that zero is sharp. The strongest peak of energy loss can lie far higher."], "caution": "Some of these results are doubtful; see the notes after them.", "structure": {"cell": {"a": 5.029, "b": 11.918, "c": 11.44}, "sites": [["Li", "8f", 0, 0.163, 0.0714], ["Pd", "4c", 0, 0.8004, 0.25], ["Cl", "4c", 0, 0.2881, 0.25], ["Cl", "8f", 0, 0.0609, 0.6105], ["Cl", "8f", 0, 0.3322, 0.5968]], "relaxed_in": "r²SCAN+rVV10", "starting_structure": "a calculated one from the Alexandria database"}, "values": {"unscreened_plasma_energy_of_free_electrons_eV": 2.53, "least_unscreened_plasma_energy_over_polarisations_eV": 0.12, "polarisation_of_plasmon_and_onset": "along a", "lowest_plasmon_eV": 2.55, "interband_onset_eV": 2.42, "width_of_clear_window_above_plasmon_eV": 0.0, "reflectance_percent": {"450 nm": 21, "550 nm": 28, "633 nm": 37, "650 nm": 38}, "permittivity_at_633_nm": {"ε1": 5.1, "ε2": 2.0}, "interband_ε2": {"0.5 eV": 0.14, "0.75 eV": 0.51, "1 eV": 0.56, "1.25 eV": 0.55, "1.5 eV": 0.75, "2 eV": 2.2, "3 eV": 4.2, "5 eV": 0.93}, "colour_CIELAB": {"L*": 62, "a*": 7, "b*": 13, "C*": 15}, "sunlight_absorbed_by_an_opaque_piece_percent": 65, "daylight_through_a_10_nm_film_percent": 69, "width_of_hyperbolic_range_eV": 1.85, "absorption_of_a_small_sphere_in_water_um2_per_um3": {"400 to 700 nm": 19, "700 to 1350 nm": 15}, "mean_interband_ε2_from_800_to_2500_nm": 0.53}, "ground_state": {"method": "r²SCAN+rVV10", "program": "dft", "energy_above_hull_meV_per_atom": 37, "magnetic_order": "none"}, "notes_on_the_results": {"notes": ["The free electrons' plasma energy is 2.53 eV (4.4 along a, 0.1 along b and 0.3 along c). The plasmon is given for light polarised along a, where the crystal conducts best. With the transitions between bands, the lowest plasmon lies at 2.55 eV, where that polarisation's ε₁ rises through zero and ε₂, with the free electrons' part, is 1.2. By axis, the lowest plasmons are: 2.55 eV along a, none under 8 eV along b and none under 8 eV (a zero at 4.44 eV is too damped) along c.", "Up to 8 eV, the mean ε₂ of the transitions between bands has local peaks of 4.3 at 3.1 eV, 2.8 at 4.0 eV and 1.4 at 5.2 eV. For light polarised along a, the ε₂ of the transitions between bands first reaches 1 at 2.42 eV. It is over 1 at the plasmon, so no clear window, in which it would stay under 1, opens there.", "At 633 nm, by axis, ε is −1.9 + 1.0i along a, 8.0 + 1.6i along b and 9.2 + 3.2i along c. Depending on the polarisation, it reflects 62% along a, 23% along b and 27% along c, a contrast of 38 points by the unrounded values.", "Between 0.5 and 5 eV, a small sphere of it in water absorbs with its most prominent peak at 1.70 eV, where its cross-section for each volume is 49 μm² per μm³ and ε is −3.4 + 1.2i for the polarisation that absorbs most. The sphere's plasmon needs ε₁ near −3.5 and a small ε₂.", "From 0.3 eV, the lowest energy that is looked at, to 2.15 eV the crystal is hyperbolic: ε₁ is negative for one polarisation and positive for another, and in both larger in size than ε₂. The loss matters least at 0.94 eV, where ε is −18 + 3.1i along a, 5.8 + 0.35i along b and 6.3 + 0.54i along c. Its upper end is set by the negative ε₁, and just beyond it ε is −0.91 + 0.93i along a.", "Its free electrons move almost only along one direction. Such a metal often opens a gap by a Peierls distortion, which needs a larger cell or less symmetry than the relaxation allows.", "The remaining notes are on the crystal's structure and ground state.", "The crystal's strongest bonds, judged by their lengths, formed layers before its relaxation, and now form a three-dimensional network.", "In our runs, under 1% of the halogen-rich crystals that began from a measured structure were metals without moments. So the real crystal may distort, split its valences or take moments, and have a gap, though HSE06 seldom opened one in such a metal's own structure."]}, "run_times": {"this_property": ["r²SCAN+rVV10 single point with independent-particle optics (16 atoms, 180 k-points, 90-point k-mesh for the optics, 167 bands, k·p interpolation between the k-points): 44 s on 16 vCPUs (Intel Xeon)."]}}